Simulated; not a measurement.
{"formula": "TaON", "space_group": "C2/m", "property": "elastic stiffness", "method": {"name": "r²SCAN, from the stresses under strains of about 1% with the atoms relaxed, at 0 K", "program": "dft", "known_error": "In our tests of r²SCAN on semiconductors and insulators without moments, the bulk modulus was typically 6% from the measured one (167 crystals), and the shear modulus 4%, mostly too high (57)."}, "notes": ["The constants are the independent ones, in Voigt's notation, with x along a and y in the plane of a and b.", "The first three moduli are a polycrystal's, as Hill's means of Reuss's and Voigt's bounds, and they give the sound speeds and the Debye temperature. The hydrostatic bulk modulus is a single crystal's, in the limit of zero pressure. The minimum conductivity is Cahill's estimate of what vibrations alone would carry in the same solid fully disordered, at high temperature, and isn't the crystal's.", "An elastically stable crystal can still have unstable vibrations.", "The values leave out spin–orbit coupling.", "The remaining notes are on the crystal's structure and ground state.", "A real form can lie above another if it is made at high pressure or temperature. DFT can also misrank two forms, as r²SCAN puts rutile above anatase, and hcp Co above bcc.", "The gap in r²SCAN is typically 20 to 30% too narrow, by our tests."], "structure": {"cell": {"a": 13.062, "b": 3.857, "c": 6.722, "beta": 107.68}, "sites": [["Ta", "4i", 0.1023, 0, 0.2078], ["Ta", "4i", 0.1885, 0, 0.8049], ["O", "4i", 0.1403, 0, 0.5065], ["O", "4i", 0.3649, 0, 0.7893], ["N", "4i", 0.0543, 0, 0.863], ["N", "4i", 0.2586, 0, 0.1476]], "relaxed_in": "r²SCAN", "starting_structure": "a measured one from the Crystallography Open Database"}, "values": {"bulk_modulus_GPa": 240, "shear_modulus_GPa": 80.3, "young_modulus_GPa": 217, "poisson_ratio": 0.35, "elastically_stable": true, "elastic_constants_GPa": {"C11": 364, "C12": 186, "C13": 149, "C22": 417, "C23": 124, "C33": 463, "C44": 58.0, "C55": 54.8, "C66": 63.4, "C15": -0.6, "C25": -5.9, "C35": -8.4, "C46": -9.1}, "density_g_per_cm3": 8.68, "hydrostatic_bulk_modulus_GPa": 239, "bulk_modulus_bounds_GPa": [239, 240], "shear_modulus_bounds_GPa": [73.1, 87.5], "universal_anisotropy_index": 0.99, "bulk_over_shear_modulus": 2.98, "young_moduli_along_x_y_z_GPa": [260, 316, 393], "linear_compressibilities_along_x_y_z_per_TPa": [1.53, 1.33, 1.32], "longitudinal_sound_speed_km_per_s": 6.32, "transverse_sound_speed_km_per_s": 3.04, "mean_sound_speed_km_per_s": 3.42, "debye_temperature_K": 428, "minimum_lattice_thermal_conductivity_W_per_m_K": 1.2}, "ground_state": {"method": "r²SCAN", "program": "dft", "energy_above_hull_meV_per_atom": 42, "magnetic_order": "none"}, "notes_on_the_results": {"notes": ["The remaining notes are on the crystal's structure and ground state.", "The crystal lies 42 meV per atom above another structure of this formula, a measured one (COD 1525454) in space group P2_1/c."]}, "run_times": {"this_property": ["r²SCAN relaxation in a fixed cell for the elastic constants, 9 runs (12 atoms, 135 k-points): from 4 s (1 step) to 97 s (8 steps) on 16 vCPUs, summing to 5.4 min."]}}